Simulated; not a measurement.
{"formula": "Gd2Fe12P7", "space_group": "Pm", "property": "Bader charges", "method": {"name": "r²SCAN, with Bader's analysis of the density", "program": "our DFT code", "known_error": "In our tests on over 100 crystals, our DFT code's and VASP's mean charges of an element differed by 0.01 e in the median, and by about 0.3 e at most, in perchlorates, where our DFT code's match a calculation with all the electrons."}, "notes": ["Sites are numbered by element in the order of the structure's list, and are given only where an element's atoms differ by 0.05 e or more.", "A Bader charge is not an oxidation state: in a salt it's usually smaller, and in an alloy it also counts how the atoms share the space.", "Our own script averages the atoms' charges, and gives any maximum of the density on a bond between two like atoms of a non-metal or metalloid to those atoms.", "Electrons between the atoms, as in an electride, count as an atom's unless the density has a maximum there.", "The remaining notes are on the crystal's structure and ground state.", "r²SCAN puts the magnetic metals Cr, Fe and Co too low in energy beside many of their compounds, so one that has been made can seem unstable, most of all where that element is among its competing phases.", "A non-collinear magnetic order, of which none was calculated, may be lower.", "r²SCAN can give a metal moments that are too large, or that the real one lacks, and can choose the wrong order."], "caution": "The crystal's structure or ground state is in some doubt; see the notes after the results.", "structure": {"cell": {"a": 9.273, "b": 3.614, "c": 9.329, "beta": 119.34}, "sites": [["Gd", "1a", 0, 0, 0], ["Gd", "1b", 0.3318, 0.5, 0.669], ["Fe", "1a", 0.0873, 0, 0.382], ["Fe", "1a", 0.2951, 0, 0.9082], ["Fe", "1a", 0.3897, 0, 0.212], ["Fe", "1a", 0.6189, 0, 0.7087], ["Fe", "1a", 0.7789, 0, 0.1762], ["Fe", "1a", 0.8209, 0, 0.6092], ["Fe", "1b", 0.0493, 0.5, 0.7649], ["Fe", "1b", 0.2321, 0.5, 0.2849], ["Fe", "1b", 0.5552, 0.5, 0.1345], ["Fe", "1b", 0.5774, 0.5, 0.4675], ["Fe", "1b", 0.7088, 0.5, 0.9435], ["Fe", "1b", 0.8973, 0.5, 0.4322], ["P", "1a", 0.0816, 0, 0.6348], ["P", "1a", 0.375, 0, 0.4548], ["P", "1a", 0.5487, 0, 0.9268], ["P", "1a", 0.6709, 0, 0.3401], ["P", "1b", 0.2528, 0.5, 0.0334], ["P", "1b", 0.7945, 0.5, 0.75], ["P", "1b", 0.9412, 0.5, 0.2023]], "relaxed_in": "r²SCAN", "starting_structure": "a calculated one from the Materials Project"}, "values": {"mean_charges_e": {"Gd": 1.52, "Fe": 0.4, "P": -1.11}, "charges_of_unlike_sites_e": {"Fe1": 0.36, "Fe2": 0.28, "Fe3": 0.36, "Fe4": 0.37, "Fe5": 0.23, "Fe6": 0.32, "Fe7": 0.28, "Fe8": 0.32, "Fe9": 0.67, "Fe10": 0.65, "Fe11": 0.29, "Fe12": 0.63, "P1": -1.12, "P2": -1.2, "P3": -1.07, "P4": -0.97, "P5": -1.15, "P6": -1.15, "P7": -1.14}, "mean_basin_volumes_Å3": {"Gd": 15.2, "Fe": 10.8, "P": 16.0}}, "ground_state": {"method": "r²SCAN", "program": "our DFT code", "energy_above_hull_meV_per_atom": 40, "magnetic_order": "ferrimagnetic", "kind_of_order_is_decided_in_this_method": false}, "notes_on_the_results": {"notes": ["The remaining notes are on the crystal's structure and ground state.", "The crystal's relaxation began in space group P-6 with 21 atoms in the primitive cell, and didn't keep that symmetry.", "The magnetic order is undecided, since the lowest states are too close to rank with confidence."]}, "run_times": {"this_property": ["Our DFT code, r²SCAN single point with Bader charges (21 atoms, 504 k-points, spin-polarised): 11 min on 16 vCPUs (AMD EPYC)."]}}